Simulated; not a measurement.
{"series": "Core levels of the compounds M(NEt2)4, as free molecules", "what_changes": "the central atom M", "about": "These values are gathered from the members' own records, and the series may have further members that aren't given here. A pair of members is compared in the methods that have both. The methods disagree on it if two put it in opposite orders, each by more than any stated margin, and it's otherwise too close to tell if one is within that margin. Signs are counted likewise. A percentage is null where the mean size is within the margin. Agreement between methods doesn't show that they're right.", "quantities": [{"quantity": "C 1s binding energy from the vacuum level, in eV", "methods_and_checks": ["Plane-wave PAW DFT in VASP 6.6.1, as the difference of total energies with and without a core hole, corrected on a surface for the hole's periodic images. Each functional takes the same structure, which r²SCAN+rVV10 in our DFT code relaxed, mostly from a learned potential's proposal. Each element's binding energies are tied to one measured line, so the functionals' agreement on their size shows little, and it's their changes between members that test them. The runs have a frozen core, and on our test molecules r²SCAN's 2p shifts of Al, Si, P and S were on average 6 to 7% larger than all-electron PySCF's, by up to 0.6 eV, and some metals' were off by as large a share or more. A small shift whose initial- and final-state parts nearly cancel can be off by a larger one. A member with unlike atoms of an element gives the sort that its note names. Unless the quantity names an element, that atom can be of another element from one member to the next, as the one that binds comes first. Outside metals each face has its own zero, its vacuum level, so a change of binding energy between faces includes that of their potentials, and spectra wouldn't show it as it stands. Members can differ in their site and coverage, and their own records have the known errors."], "members": [{"member": "Ti(NEt2)4", "note": "1s of C bonded to 3 H and C", "r²SCAN": 289.94, "HSE06": 289.96, "RPBE": 289.89, "PBEsol": 289.97}, {"member": "Zr(NEt2)4", "note": "1s of C bonded to 3 H and C; its sort is unchecked against measurements", "r²SCAN": 289.95, "HSE06": 289.97, "RPBE": 289.91, "PBEsol": 289.98}, {"member": "Hf(NEt2)4", "note": "1s of C bonded to 3 H and C; its sort is unchecked against measurements", "r²SCAN": 289.97, "HSE06": 289.99, "RPBE": 289.91, "PBEsol": 289.96}], "agreement": {"margin": 0.1, "all methods": {"on_each_member's_sign": {"agree": 3, "disagree": 0}, "on_each_pair's_order": {"agree": 0, "disagree": 0, "too_close_to_tell": 3}}, "HSE06 against r²SCAN": {"on_each_member's_sign": {"agree": 3, "disagree": 0}, "on_each_pair's_order": {"agree": 0, "disagree": 0, "too_close_to_tell": 3}, "mean_difference": 0.02, "mean_absolute_difference_as_percent_of_the_mean_size": 0.0, "mean_absolute_difference_in_changes_between_members_as_percent_of_their_mean_size": null}, "RPBE against r²SCAN": {"on_each_member's_sign": {"agree": 3, "disagree": 0}, "on_each_pair's_order": {"agree": 0, "disagree": 0, "too_close_to_tell": 3}, "mean_difference": -0.05, "mean_absolute_difference_as_percent_of_the_mean_size": 0.0, "mean_absolute_difference_in_changes_between_members_as_percent_of_their_mean_size": null}, "PBEsol against r²SCAN": {"on_each_member's_sign": {"agree": 3, "disagree": 0}, "on_each_pair's_order": {"agree": 0, "disagree": 0, "too_close_to_tell": 3}, "mean_difference": 0.0167, "mean_absolute_difference_as_percent_of_the_mean_size": 0.0, "mean_absolute_difference_in_changes_between_members_as_percent_of_their_mean_size": null}}}, {"quantity": "N 1s binding energy from the vacuum level, in eV", "methods_and_checks": ["Plane-wave PAW DFT in VASP 6.6.1, as the difference of total energies with and without a core hole, corrected on a surface for the hole's periodic images. Each functional takes the same structure, which r²SCAN+rVV10 in our DFT code relaxed, mostly from a learned potential's proposal. Each element's binding energies are tied to one measured line, so the functionals' agreement on their size shows little, and it's their changes between members that test them. The runs have a frozen core, and on our test molecules r²SCAN's 2p shifts of Al, Si, P and S were on average 6 to 7% larger than all-electron PySCF's, by up to 0.6 eV, and some metals' were off by as large a share or more. A small shift whose initial- and final-state parts nearly cancel can be off by a larger one. A member with unlike atoms of an element gives the sort that its note names. Unless the quantity names an element, that atom can be of another element from one member to the next, as the one that binds comes first. Outside metals each face has its own zero, its vacuum level, so a change of binding energy between faces includes that of their potentials, and spectra wouldn't show it as it stands. Members can differ in their site and coverage, and their own records have the known errors."], "members": [{"member": "Ti(NEt2)4", "note": "1s of N bonded to 2 C and Ti", "r²SCAN": 402.43, "HSE06": 402.5, "RPBE": 402.34, "PBEsol": 402.6}, {"member": "Zr(NEt2)4", "note": "1s of N bonded to 2 C and Zr; its sort is unchecked against measurements", "r²SCAN": 402.49, "HSE06": 402.56, "RPBE": 402.42, "PBEsol": 402.67}, {"member": "Hf(NEt2)4", "note": "1s of N bonded to 2 C and Hf; its sort is unchecked against measurements", "r²SCAN": 402.51, "HSE06": 402.58, "RPBE": 402.45, "PBEsol": 402.7}], "agreement": {"margin": 0.1, "all methods": {"on_each_member's_sign": {"agree": 3, "disagree": 0}, "on_each_pair's_order": {"agree": 0, "disagree": 0, "too_close_to_tell": 3}}, "HSE06 against r²SCAN": {"on_each_member's_sign": {"agree": 3, "disagree": 0}, "on_each_pair's_order": {"agree": 0, "disagree": 0, "too_close_to_tell": 3}, "mean_difference": 0.07, "mean_absolute_difference_as_percent_of_the_mean_size": 0.0, "mean_absolute_difference_in_changes_between_members_as_percent_of_their_mean_size": null}, "RPBE against r²SCAN": {"on_each_member's_sign": {"agree": 3, "disagree": 0}, "on_each_pair's_order": {"agree": 0, "disagree": 0, "too_close_to_tell": 3}, "mean_difference": -0.0733, "mean_absolute_difference_as_percent_of_the_mean_size": 0.0, "mean_absolute_difference_in_changes_between_members_as_percent_of_their_mean_size": null}, "PBEsol against r²SCAN": {"on_each_member's_sign": {"agree": 3, "disagree": 0}, "on_each_pair's_order": {"agree": 0, "disagree": 0, "too_close_to_tell": 3}, "mean_difference": 0.18, "mean_absolute_difference_as_percent_of_the_mean_size": 0.0, "mean_absolute_difference_in_changes_between_members_as_percent_of_their_mean_size": null}}}]}